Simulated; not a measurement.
{"formula": "BaBi2O6", "space_group": "P-31m", "property": "point defect", "of": {"defect": "interstitial O"}, "method": {"name": "HSE06 supercell at one k-point, with the atoms held where r²SCAN left them after a search in PBEsol, and corrected for its size", "program": "VASP 6.6.1, with our DFT code for the band gap and the permittivities, and pydefect 0.10.1 for the correction", "known_error": "This sort of defect wasn't checked systematically, but donors' levels deeper than 0.1 eV were 0.3 eV from measured ones on average, and anion vacancies' 0.5 eV."}, "notes": ["Charges from +4 to −2 were calculated, in a supercell of 54 atoms whose images lie 9.7 Å apart. There, at one mean-value k-point, away from Γ, VASP relaxed 25 defect structures with PBEsol, and then, with r²SCAN, the best at each charge that the defect held. A relaxation stops, often at its first step in the second functional, once it is predicted to gain under 4 meV more in the first or 8 meV in the second, and that gain is counted. One that runs out of steps may have up to 50 meV left. The size correction (after Kumagai and Oba) uses a static permittivity of 8.3 to 13.0 by axis.", "Each charge's spin was chosen at a k-point that splits degenerate levels, and in PBEsol unless another came close there, so a higher one may be the true one. Only its likeliest places were calculated, so a lower one may have been missed. Only the nearest neighbours are listed, so longer bonds may be left out.", "In such a compound of Bi, HSE06's gap may be too wide as well as too narrow, and the levels' depths err with it.", "The remaining notes are on the crystal's structure and ground state.", "The gap in r²SCAN is typically 20 to 30% too narrow, by our tests."], "caution": "Some of these results are doubtful; see the notes after them.", "values": {"host_band_gap_eV": 2.82, "stable_charges": null, "transition_levels": [{"charges": "+3/+1", "above_valence_band_eV": null, "below_conduction_band_eV": null}, {"charges": "+1/0", "above_valence_band_eV": 1.8, "below_conduction_band_eV": 1.02}]}, "structure": {"cell": {"a": 5.606, "c": 5.779}, "sites": [["Ba", "1a", 0, 0, 0], ["Bi", "2d", "1/3", "2/3", 0.5], ["O", "6k", 0.3805, 0, 0.295]], "relaxed_in": "r²SCAN", "starting_structure": "a calculated one, made by putting other elements into a structure from the Materials Project or the Crystallography Open Database and relaxing it with the learned potential PET-OMat"}, "ground_state": {"method": "r²SCAN", "program": "our DFT code", "energy_above_hull_meV_per_atom": 0, "magnetic_order": "none"}, "notes_on_the_results": {"notes": ["VASP then ran HSE06 on five of the defect's structures and on the perfect cell, with the atoms held. Those are the states that were stable in r²SCAN or might become so, and the hybrid hasn't tested any other charge. The valence-band top is the perfect cell's highest level, moved by r²SCAN's step from its k-point to the true top, and the gap of 2.8 eV is HSE06's by our DFT code. These values leave out spin–orbit coupling, which widens the ground state's gap by 0.03 eV.", "The study in r²SCAN has these doubts. The closed shell at a charge of +2 came out unstable beside a stable open one, from whose structure it wasn't started. So a lower form or spin of it may have been missed, and its energy and levels aren't settled. That charge may be the lowest in mid-gap, so the energy there isn't settled. The hybrid ran only on its structures, so a level beside a charge of +2 isn't settled here either.", "As the Fermi level rises through the gap, the defect's charge seems to go from +3 to +1, then 0. (+3/+1) isn't settled, and came out 1.02 eV above the valence-band top and 1.80 eV below the conduction-band bottom. It takes more than one electron at once (negative U), and there the charge +2 lies 0.18 eV higher. (+1/0) lies 1.80 eV above the valence-band top and 1.02 eV below the conduction-band bottom. No negative state was found to be stable in the gap.", "Counting from the valence-band top, the study from r²SCAN's energies, in the same gap, has (+4/+3) at 0.07 eV; (+3/+1) at 0.95 eV; (+1/0) at 1.71 eV. Not all of that study's levels are settled.", "At a charge of 0, it has 1 O at 1.45 Å, and one O atom has moved 0.9 Å away from it. At a charge of +1, with one unpaired electron and 94% of the atoms' spin on two O, it has 1 O at 1.32 Å, and one O atom has moved 0.9 Å away from it. At a charge of +3, with one unpaired electron and 80% of the atoms' spin on two O, it has 2 O at 1.32 to 1.38 Å, and one O atom has moved 1.1 Å off its site.", "At a charge of +3, HSE06 leaves a force of 1.7 eV/Å, net of any in the perfect cell, on an atom, so that state might gain up to some tenths of an eV by relaxing.", "The remaining notes are on the crystal's structure and ground state.", "Learned potentials relaxed some other structures of this formula and put them higher, and DFT didn't calculate them, so one may still be lower."]}, "run_times": {"this_property": ["Our DFT code, HSE06 single point with band energies (9 atoms, 4×4×4 k-mesh, bands at 2 k-points): 25 s on 16 vCPUs (AMD EPYC).", "Our DFT code, r²SCAN single point with band energies (9 atoms, 5×5×5 k-mesh, bands at 4 k-points): 10 s on 4 vCPUs (AMD EPYC).", "Our DFT code, r²SCAN DFPT Γ-point phonons, permittivity and Born charges with their ground state (9 atoms, 5×5×5 k-mesh, further k-points of its own for the field's response): 27 s on 16 vCPUs (AMD EPYC).", "pydefect, finite-size charge corrections, 28 runs: 2 to 3 s each on 4 vCPUs, summing to 62 s.", "Its runs, timed or not, include those on the perfect crystal, and the semilocal search for the defect's structures."]}}